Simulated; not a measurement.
{"formula": "Sm3Tb(PO4)4", "space_group": "Cm", "property": "refractive index and optical absorption", "method": {"name": "r²SCAN by independent particles, moved to HSE06's gap, without excitons, local fields, phonons or spin–orbit coupling", "program": "our DFT code", "known_error": "We have no test with 4f electrons held in the core, and in our tests on 54 other crystals with direct gaps over 1.2 eV, it missed the refractive index measured below the gap by 3% on average."}, "notes": ["The 4f electrons of Sm and Tb are held in the core, so every transition from or to them is missing, and the real crystal can absorb light below these onsets.", "The onsets share the error of HSE06's gap. In our tests on 19 crystals other than halides to which it gave over 6 eV, HSE06 missed the measured gap, mostly an edge of absorption, by 0.65 eV on average, and was usually too narrow.", "Coordinates of k are in the reciprocal axes of the conventional cell.", "The remaining notes are on the crystal's structure and ground state.", "Sm and Tb are calculated as trivalent, with their 4f electrons held in the core, so those moments and levels are left out. Their PAW files are pslibrary's, regenerated with an added f projector that was set by agreement with VASP.", "The gap in r²SCAN is usually too narrow, unless a real 4f level lies inside it."], "values": {"refractive_index_at_long_wavelengths": 1.74, "electronic_permittivity": 3.01, "refractive_index_at_589_nm": 1.75, "refractive_index_at_589_nm_by_polarisation": {"at 41° from c": 1.72, "along b": 1.72, "at 49° from a": 1.81}, "birefringence_at_long_wavelengths": 0.081, "birefringence_at_589_nm": 0.084, "abbe_number": 70, "onset_of_direct_absorption_at_1_per_μm_eV": 7.79, "onset_above_band_gap_eV": 0.16, "onset_of_direct_absorption_at_10_per_μm_eV": 8.04, "direct_absorption_at_589_nm_per_μm": 0, "efficiency_of_an_ideal_solar_cell_0.5_μm_thick_by_direct_absorption_percent": 0.0}, "structure": {"cell": {"a": 9.298, "b": 7.007, "c": 9.298, "beta": 97.8}, "sites": [["Sm", "2a", 0, 0, 0], ["Sm", "2a", 0.1247, 0, 0.6244], ["Sm", "2a", 0.4995, 0, 0.4986], ["Tb", "2a", 0.6248, 0, 0.1241], ["P", "2a", 0.2507, 0, 0.2476], ["P", "2a", 0.3766, 0, 0.8757], ["P", "2a", 0.7489, 0, 0.7509], ["P", "2a", 0.8729, 0, 0.3728], ["O", "2a", 0.2122, 0, 0.8839], ["O", "2a", 0.2418, 0, 0.4122], ["O", "2a", 0.3845, 0, 0.7111], ["O", "2a", 0.4153, 0, 0.2385], ["O", "2a", 0.7081, 0, 0.3798], ["O", "2a", 0.7398, 0, 0.9153], ["O", "2a", 0.8803, 0, 0.2082], ["O", "2a", 0.9133, 0, 0.742], ["O", "4b", 0.1715, 0.3271, 0.6723], ["O", "4b", 0.1725, 0.174, 0.1707], ["O", "4b", 0.451, 0.3274, 0.4511], ["O", "4b", 0.4555, 0.1719, 0.9544]], "relaxed_in": "r²SCAN", "starting_structure": "a guess, made by putting other elements into another crystal's structure, and relaxing or resizing it with learned potentials"}, "ground_state": {"method": "r²SCAN", "program": "our DFT code", "energy_above_hull_meV_per_atom": 1, "magnetic_order_without_4f_moments": "none"}, "notes_on_the_results": {"notes": ["Every transition is moved up by 1.21 eV, which makes the least direct gap 7.79 eV, as in HSE06. The band gap in HSE06 is 7.63 eV, and without phonons nothing is absorbed between the two. The calculated cell is nearly 2 copies of a smaller one, whose bands it folds together, so the least direct gap here may be an indirect gap of that smaller cell.", "The transition across r²SCAN's least direct gap, at a point near k = (0.11, 0.11, −0.11) in this cell's folded zone, is weak: its Kane energy 2|p|²/m is 0.20 eV, as a mean over polarisations. The first transition at that point whose mean Kane energy is 1 eV or more lies 0.45 eV higher.", "Some polarisation reaches 1 per μm at 7.79 eV, and at 7.92 eV all of them do, a spread of 0.13 eV. The first polarisation lies at 40° from c and the last at 49° from a, 89° apart.", "Up to 15 eV, the mean ε₂, smoothed by 0.1 eV, has 5 peaks, of which the lowest in energy and the most prominent are 1.8 at 8.3 eV, 4.6 at 9.9 eV, 4.2 at 10.8 eV and 4.0 at 12.0 eV.", "The remaining notes are on the crystal's structure and ground state.", "Sm's empty 4f level may really lie below the conduction band, and narrow the gap. Tb's filled 4f level can really lie above the anions' bands, and narrow the gap greatly."]}, "run_times": {"this_property": ["Our DFT code, HSE06 single point with band energies (24 atoms, 18 k-points, bands at 6 k-points): 3.8 min on 16 vCPUs (Intel Xeon).", "Our DFT code, r²SCAN single point with independent-particle optics (24 atoms, 63 k-points, 176 bands, k·p interpolation between the k-points): 5.5 min on 4 vCPUs (Intel Xeon).", "Our DFT code, r²SCAN single point with independent-particle optics (24 atoms, 63 k-points, 1 k-point for the optics, 71 empty bands): 80 s on 4 vCPUs (Intel Xeon).", "Together these used 88 vCPU-minutes."]}}